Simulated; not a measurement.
{"material": "amorphous SiO₂/largely crystalline HfO₂ with an oxide layer of 50% Sm and 50% V", "family": "dipole layers between amorphous silica and largely crystalline hafnia", "design": {"dopant": "Sm", "codopant": "V", "share": 50}, "added_cations_1e14_per_cm2": {"Sm": 3.63, "V": 3.63}, "method": "Learned potentials made this structure. NEP89 quenched the two films, and PET-MAD relaxed them, and then, with every mass set to 25 u, melted the middle of the stack at 5000 K, held it at 3200 K for 4.5 ps, cooled it to 1400 K in 9 ps and then to 100 K, and relaxed it. r²SCAN in our DFT code at 500 eV (PAW, Γ point, dipole correction) then relaxed it for up to 12 steps, towards 0.12 eV/Å. Atoms tagged 0 stayed where the potentials put them, and those tagged 2 moved as one body. The undoped stacks' and crystalline oxides' values were calculated beforehand in our DFT code, with the same PAW files. A threshold shift is the vacuum step of a blank, which is the same stack with a layer of HfO₂, less this stack's. The learned potential is poor for open 4f shells, so it melted Y in place of Sm, and only the DFT relaxation tells the two apart. There Sm is trivalent, with its 4f electrons held in the core, so their levels are left out of the gap.", "check_against_measurements": "This method missed its check: for six elements, differences between mean shifts were 0.32 V off, where 0.25 was allowed and predicting no change gives 0.44. That supports a large change's direction, and not its size. The other quantities are unchecked. No measured shift was compared for Sm. No measured shift was compared for V.", "limits": "There is no silicon channel, gate metal or fixed charge, and the layer was put at the interface by hand. The potentials have no explicit long-range electrostatics. PET-MAD's energies favour large dipoles more than r²SCAN's do, so it probably exaggerates differences between layers. The slab's free faces can set its gap. The melt's height is fixed by an assumed volume for each oxide, which the added thickness mostly repeats.", "note": "This is one small glass. Its step scatters from glass to glass by 0.6 to 1.2 V, depending on the layer, so only the mean of many is a prediction. A state's shares are as our DFT code divides it among the atoms, and another division would give other shares.", "caution": "Some of these results are doubtful; see the notes after them.", "zero_of_the_shifts": "The blank only adds HfO₂ to HfO₂, which should shift nothing, yet its vacuum step lies 0.26 ± 0.05 V from that of the stack with no layer, for an unknown cause. So the zero of these shifts is unsure by about that much, and those from the blank were mostly more negative than the measured ones. This layer's mean shift is negative from the blank and positive from the stack with no layer, so the calculation doesn't show which way it moves a threshold.", "threshold_shift_of_all_cells_V": {"mean": -0.241, "standard_error": 0.066, "cells": 127, "mean_from_the_stack_with_no_layer": 0.026}, "r2SCAN": {"vacuum_step_hafnia_less_silica_eV": -2.189, "slab_gap_eV": 1.515, "highest_filled_state_shares": {"Si": 0.04, "O": 0.95, "Hf": 0.0, "Sm": 0.01, "V": 0.0}, "lowest_empty_state_shares": {"Si": 0.0, "O": 0.25, "Hf": 0.03, "Sm": 0.0, "V": 0.72}, "threshold_shift_V": 0.348, "largest_force_left_eV_per_angstrom": 0.094, "dopants": {"Sm": {"effective_coordination_number": 5.21, "oxygen_bond_angstrom": 2.329, "share_of_its_oxygens_on_Si": 0.63, "share_of_its_oxygens_on_Hf": 0.26}, "V": {"effective_coordination_number": 3.86, "oxygen_bond_angstrom": 1.72, "share_of_its_oxygens_on_Si": 0.19, "share_of_its_oxygens_on_Hf": 0.5}}, "Si_O_Si_bridges": 41, "oxygens_on_one_Si": 14, "O_O_bonds": 0}, "structure_from_the_learned_potentials": {"cell_angstrom": [10.5, 10.5, 30.0], "elements": "Si O O O O Si Si O O O Si O Si O O Si Si O Si Si O O O O O O O Si O O Si O O O O O O O Si O Si Si O O Si O Si O O O O Si O O O O Si O O O Si O O Si O O Si O O Si Si Si O O O O Hf O O Hf Hf O O O O O Hf O O O O O Hf O O O Hf O O O O O O Hf O O Hf Hf Hf O O O O O Hf O O Hf Hf Hf O O Hf O O Hf O O O O Hf Hf O O Hf O Hf O Hf Hf O Hf Hf O Sm O O O Sm Sm O V O V O O V O O O O Sm O O O O V O", "tags": "111110100100100011010101010011010011110010011010100100100001111001011011112111211211121112121122212211112122121221111112222221212122112222122222111111111111111111111111", "positions_angstrom": [[6.274, 2.757, 16.495], [0.361, 3.734, 17.546], [4.691, 0.329, 15.061], [9.081, 0.571, 10.241], [1.549, 7.781, 11.15], [1.683, 9.349, 6.02], [9.179, 6.867, 9.678], [3.358, 4.165, 8.616], [4.925, 0.256, 5.778], [6.805, 9.206, 14.899], [9.61, 0.079, 6.205], [5.833, 0.377, 8.245], [4.038, 1.885, 11.544], [0.012, 7.313, 8.897], [5.95, 8.423, 5.448], [5.747, 9.278, 8.514], [8.614, 2.117, 10.082], [2.955, 1.829, 12.842], [7.364, 8.308, 6.292], [6.669, 2.423, 12.451], [2.105, 6.207, 7.864], [0.86, 4.718, 12.324], [8.967, 1.576, 6.026], [4.922, 2.025, 16.985], [4.511, 8.769, 7.569], [5.515, 8.884, 10.062], [7.072, 8.589, 7.876], [4.584, 9.181, 5.975], [10.089, 9.377, 11.79], [2.074, 10.151, 12.03], [1.116, 0.447, 8.325], [6.642, 1.001, 13.439], [8.209, 4.13, 6.717], [3.106, 8.949, 5.297], [4.93, 0.587, 11.243], [5.81, 6.799, 15.815], [7.235, 2.219, 10.946], [7.345, 9.832, 11.665], [8.014, 2.541, 6.949], [8.266, 6.064, 8.617], [6.782, 8.102, 16.096], [0.682, 6.831, 7.492], [0.907, 7.991, 6.414], [8.497, 8.264, 10.106], [5.801, 10.2, 14.091], [1.533, 2.036, 8.31], [8.76, 9.638, 10.91], [8.243, 2.182, 8.52], [9.483, 5.841, 10.878], [2.145, 10.183, 7.332], [6.48, 2.259, 6.541], [1.087, 9.275, 11.09], [10.131, 0.107, 7.762], [10.202, 5.732, 6.836], [7.734, 3.248, 13.273], [7.892, 6.78, 6.123], [8.597, 5.654, 7.067], [3.987, 2.076, 7.35], [8.492, 9.428, 5.885], [1.985, 0.067, 14.545], [0.078, 4.598, 10.92], [3.491, 6.072, 10.415], [9.721, 3.208, 10.569], [5.31, 1.259, 6.982], [0.48, 10.253, 5.326], [3.359, 2.167, 10.131], [3.064, 2.584, 8.548], [1.189, 10.145, 9.72], [5.205, 9.235, 12.89], [2.675, 5.5, 9.183], [5.746, 9.714, 11.426], [1.661, 0.766, 13.079], [10.111, 0.975, 16.377], [2.318, 3.123, 19.556], [1.954, 9.346, 22.889], [8.276, 7.523, 16.248], [7.336, 9.652, 19.129], [7.279, 0.144, 21.018], [8.952, 9.346, 22.888], [3.692, 4.556, 19.112], [2.078, 7.022, 20.658], [3.704, 9.02, 24.702], [3.738, 5.429, 21.023], [3.845, 4.935, 17.006], [1.956, 5.73, 19.1], [1.95, 1.373, 22.688], [0.446, 4.234, 19.585], [0.153, 5.536, 21.09], [7.202, 2.653, 20.93], [5.453, 4.094, 22.888], [6.282, 8.908, 17.424], [8.954, 4.098, 22.891], [5.458, 6.907, 20.63], [5.106, 3.126, 19.638], [3.703, 1.327, 24.642], [0.202, 6.579, 24.652], [3.705, 10.458, 23.171], [0.271, 1.502, 18.715], [7.203, 6.578, 24.647], [1.954, 4.097, 22.886], [0.41, 8.036, 20.587], [9.056, 8.597, 18.769], [3.807, 7.965, 20.311], [5.508, 1.394, 20.625], [0.206, 3.768, 24.701], [7.308, 5.519, 21.012], [5.453, 7.873, 24.278], [0.202, 10.46, 23.172], [9.07, 2.37, 17.445], [7.202, 3.768, 24.703], [3.633, 0.663, 21.032], [0.202, 9.021, 24.701], [8.951, 1.374, 22.691], [9.586, 6.054, 18.791], [6.964, 4.126, 19.603], [3.801, 5.563, 14.346], [5.527, 5.64, 19.081], [9.038, 1.659, 20.62], [9.182, 7.102, 20.492], [8.952, 7.874, 24.278], [8.954, 6.625, 22.694], [3.704, 6.577, 24.65], [5.452, 2.622, 24.277], [5.451, 1.373, 22.691], [0.203, 1.327, 24.644], [1.725, 1.28, 20.485], [7.201, 9.019, 24.702], [8.982, 3.437, 19.316], [5.451, 6.621, 22.694], [9.453, 3.55, 15.517], [8.953, 2.622, 24.277], [1.952, 7.875, 24.281], [7.136, 8.014, 20.364], [0.259, 2.77, 20.984], [0.203, 5.212, 23.178], [5.454, 9.344, 22.886], [3.704, 5.211, 23.176], [7.204, 1.326, 24.648], [9.881, 7.452, 17.313], [7.204, 5.21, 23.176], [1.952, 6.625, 22.697], [1.953, 2.622, 24.274], [7.204, 10.46, 23.174], [3.703, 3.768, 24.701], [3.509, 2.284, 15.152], [2.025, 10.27, 18.794], [2.365, 1.211, 16.793], [0.081, 0.241, 21.067], [2.379, 6.248, 12.284], [8.944, 1.792, 14.253], [0.353, 6.044, 16.115], [1.93, 8.937, 15.299], [7.493, 1.774, 16.055], [4.77, 5.38, 15.638], [0.246, 1.444, 13.144], [5.109, 2.91, 12.268], [0.433, 4.341, 15.935], [5.506, 0.113, 19.111], [8.27, 0.954, 18.75], [7.128, 3.633, 17.579], [1.764, 7.773, 14.177], [4.277, 10.354, 17.374], [3.323, 8.693, 16.172], [1.767, 3.669, 15.175], [0.678, 9.038, 16.659], [1.212, 4.863, 9.789], [1.019, 0.451, 17.514], [5.577, 3.754, 15.329]]}, "structure_after_r2SCAN": {"cell_angstrom": [10.5, 10.5, 30.0], "elements": "Si O O O O Si Si O O O Si O Si O O Si Si O Si Si O O O O O O O Si O O Si O O O O O O O Si O Si Si O O Si O Si O O O O Si O O O O Si O O O Si O O Si O O Si O O Si Si Si O O O O Hf O O Hf Hf O O O O O Hf O O O O O Hf O O O Hf O O O O O O Hf O O Hf Hf Hf O O O O O Hf O O Hf Hf Hf O O Hf O O Hf O O O O Hf Hf O O Hf O Hf O Hf Hf O Hf Hf O Sm O O O Sm Sm O V O V O O V O O O O Sm O O O O V O", "tags": "111110100100100011010101010011010011110010011010100100100001111001011011112111211211121112121122212211112122121221111112222221212122112222122222111111111111111111111111", "positions_angstrom": [[6.802, 3.351, 16.503], [0.934, 4.404, 17.449], [5.019, 0.92, 15.008], [9.123, 0.623, 10.267], [1.606, 7.867, 11.207], [1.683, 9.349, 6.02], [9.178, 6.883, 9.679], [3.358, 4.165, 8.616], [4.925, 0.256, 5.778], [7.118, 9.776, 14.905], [9.61, 0.079, 6.205], [5.833, 0.377, 8.245], [4.204, 2.036, 11.491], [0.012, 7.313, 8.897], [5.95, 8.423, 5.448], [5.747, 9.278, 8.514], [8.687, 2.164, 10.05], [3.189, 1.971, 12.813], [7.364, 8.308, 6.292], [6.83, 2.763, 12.349], [2.105, 6.207, 7.864], [0.813, 4.737, 12.387], [8.967, 1.576, 6.026], [5.404, 2.679, 16.913], [4.511, 8.769, 7.569], [5.561, 8.993, 10.114], [7.072, 8.589, 7.876], [4.584, 9.181, 5.975], [10.182, 9.479, 11.835], [2.221, 10.246, 12.034], [1.116, 0.447, 8.325], [6.932, 1.397, 13.345], [8.209, 4.13, 6.717], [3.106, 8.949, 5.297], [5.162, 0.8, 11.179], [6.332, 7.376, 15.832], [7.31, 2.416, 10.863], [7.45, 9.889, 11.721], [8.014, 2.541, 6.949], [8.266, 6.064, 8.617], [7.239, 8.719, 16.122], [0.682, 6.831, 7.492], [0.907, 7.991, 6.414], [8.563, 8.301, 10.156], [6.063, 10.662, 14.058], [1.533, 2.036, 8.31], [8.852, 9.682, 10.948], [8.243, 2.182, 8.52], [9.484, 5.852, 10.875], [2.145, 10.183, 7.332], [6.48, 2.259, 6.541], [1.177, 9.376, 11.143], [10.131, 0.107, 7.762], [10.202, 5.732, 6.836], [7.841, 3.741, 13.06], [7.892, 6.78, 6.123], [8.597, 5.654, 7.067], [3.987, 2.076, 7.35], [8.492, 9.428, 5.885], [2.369, 0.231, 14.558], [0.092, 4.635, 10.95], [3.523, 6.08, 10.398], [9.818, 3.209, 10.569], [5.31, 1.259, 6.982], [0.48, 10.253, 5.326], [3.402, 2.207, 10.13], [3.064, 2.584, 8.548], [1.223, 10.192, 9.741], [5.346, 9.624, 12.988], [2.675, 5.5, 9.183], [5.862, 9.875, 11.446], [1.955, 0.881, 13.113], [10.599, 1.504, 16.386], [2.904, 3.863, 19.488], [2.552, 10.143, 22.856], [8.767, 8.233, 16.212], [7.876, 10.365, 19.121], [7.864, 0.905, 20.997], [9.551, 10.143, 22.855], [4.273, 5.292, 19.063], [2.642, 7.76, 20.604], [4.303, 9.816, 24.669], [4.322, 6.196, 20.986], [4.403, 5.508, 16.946], [2.539, 6.471, 19.036], [2.548, 2.17, 22.655], [1.015, 4.979, 19.513], [0.771, 6.276, 21.051], [7.8, 3.416, 20.885], [6.051, 4.891, 22.855], [6.797, 9.504, 17.482], [9.552, 4.894, 22.858], [6.017, 7.652, 20.584], [5.691, 3.891, 19.618], [4.301, 2.124, 24.609], [0.8, 7.376, 24.62], [4.303, 11.255, 23.138], [0.882, 2.21, 18.619], [7.802, 7.374, 24.614], [2.553, 4.894, 22.853], [0.976, 8.769, 20.545], [9.572, 9.254, 18.765], [4.377, 8.715, 20.253], [6.101, 2.16, 20.587], [0.804, 4.565, 24.668], [7.91, 6.275, 20.976], [6.051, 8.67, 24.245], [0.801, 11.257, 23.139], [9.619, 3.005, 17.408], [7.8, 4.565, 24.67], [4.23, 1.432, 20.992], [0.801, 9.818, 24.668], [9.549, 2.171, 22.658], [10.122, 6.716, 18.797], [7.564, 4.873, 19.562], [4.396, 5.929, 14.263], [6.114, 6.381, 19.034], [9.63, 2.396, 20.584], [9.74, 7.836, 20.472], [9.551, 8.671, 24.246], [9.553, 7.422, 22.661], [4.303, 7.374, 24.617], [6.051, 3.419, 24.244], [6.049, 2.17, 22.658], [0.801, 2.124, 24.611], [2.327, 2.022, 20.396], [7.8, 9.816, 24.669], [9.57, 4.132, 19.239], [6.049, 7.418, 22.661], [9.892, 4.138, 15.493], [9.552, 3.419, 24.244], [2.551, 8.672, 24.249], [7.684, 8.778, 20.403], [0.851, 3.516, 20.9], [0.802, 6.009, 23.146], [6.052, 10.141, 22.853], [4.302, 6.008, 23.144], [7.802, 2.123, 24.616], [10.348, 8.104, 17.3], [7.802, 6.006, 23.143], [2.55, 7.422, 22.664], [2.552, 3.419, 24.241], [7.803, 11.257, 23.142], [4.301, 4.565, 24.669], [4.06, 3.025, 14.921], [2.685, 11.054, 18.699], [2.784, 1.902, 16.55], [0.688, 1.006, 21.026], [2.47, 6.293, 12.347], [9.278, 2.432, 14.095], [0.699, 6.668, 16.043], [2.481, 9.188, 15.374], [7.99, 2.334, 16.06], [5.343, 5.953, 15.589], [0.559, 1.586, 13.182], [5.218, 3.148, 12.232], [0.868, 4.991, 15.84], [6.126, 0.916, 19.051], [8.893, 1.612, 18.745], [7.674, 4.21, 17.582], [2.309, 7.982, 14.288], [4.721, 10.973, 17.375], [3.935, 9.1, 16.186], [2.194, 4.444, 14.963], [1.266, 9.514, 16.748], [1.241, 4.902, 9.844], [1.548, 1.13, 17.395], [6.226, 4.392, 15.324]]}, "notes_on_the_results": {"known_limit": "Where our DFT code holds a lanthanide's 4f shell in the core, it uses pslibrary's PAW files with an added f projector. That projector was set by agreement with VASP, so a repeat in VASP isn't wholly independent. "}, "run_times": ["melt and quench of 2 cells with the learned potential PET-MAD, 64 runs (168 atoms): 2,203 to 5,305 s each on 4 vCPUs (AMD EPYC, Intel Xeon).", "r²SCAN relaxation in our DFT code, 128 runs (168 atoms): 153 to 782 s each on 16 vCPUs (AMD EPYC, Intel Xeon).", "HSE06 single point in our DFT code, 4 runs (168 atoms): 536 to 917 s each on 16 vCPUs (AMD EPYC)."]}